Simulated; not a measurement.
{"formula": "MgTa2S4", "space_group": "Imm2", "property": "dielectric response", "method": {"name": "r²SCAN perturbation theory, at 0 K", "program": "dft", "known_error": "In our tests against measurements, in r²SCAN, electronic permittivities over 5, in transition metals' compounds, were typically 16% too high (12 crystals), and static ones under 20 in those compounds were 13% off (10, mostly measured at room temperature)."}, "notes": ["The indices and the reflectance, at normal incidence, hold well below the gap and above the vibrations, and the polarisability is by Clausius and Mossotti's relation. A single permittivity is a mean over directions, and the single index and the reflectance follow from the mean electronic permittivity. The principal indices are listed lowest first, and the birefringence is their spread.", "Tensors have x along a and y in the plane of a and b, and a Born tensor is that of the atom at its site's listed position, with a row for each direction of the field. An element's sites are numbered in the structure's order.", "The listed frequencies are harmonic, at Γ and transverse, with each degenerate set given once. Stability away from Γ wasn't calculated.", "The static permittivity is for a cell that keeps its shape, so it leaves out any part from a piezoelectric strain.", "The values leave out spin–orbit coupling.", "The remaining notes are on the crystal's structure and ground state.", "The crystal lies 50 meV per atom above another structure of this formula, one from our own calculations in space group Pnnm."], "caution": "Some of these results are doubtful; see the notes after them.", "values": {"static_permittivity": 14.1, "electronic_permittivity": 11.2, "ionic_permittivity": 2.88, "refractive_index": 3.34, "principal_refractive_indices": [2.594, 3.66, 3.662], "birefringence": 1.068, "reflectance_below_the_gap": 0.291, "electronic_polarisability_Å3_per_formula_unit": 23.7, "static_permittivity_tensor": [[15.9, 0, 0], [0, 11.4, 0], [0, 0, 15.0]], "electronic_permittivity_tensor": [[13.4, 0, 0], [0, 6.73, 0], [0, 0, 13.4]], "born_charges_e": [{"site": "Mg", "mean": 2.7, "tensor": [[2.0, 0, 0], [0, 4.17, 0], [0, 0, 1.94]]}, {"site": "Ta", "mean": 0.21, "tensor": [[0.25, 0, 0], [0, 0.13, -0.09], [0, 0.06, 0.24]]}, {"site": "S1", "mean": -0.71, "tensor": [[-0.44, 0, 0], [0, -0.9, 0.4], [0, 0.33, -0.77]]}, {"site": "S2", "mean": -0.85, "tensor": [[-0.81, 0, 0], [0, -1.31, 0.37], [0, 0.35, -0.44]]}], "infrared_active_frequencies_cm-1": [143, 150, 155, 188, 243, 267, 302, 304, 325, 338, 339, 342, 343, 388, 398], "permittivity_that_each_adds": [0.01, 0.03, 0.7, 0.4, 1.18, 0.03, 0.06, 0.0, 0.05, 0.02, 0.1, 0.02, 0.09, 0.19, 0.0], "other_optical_frequencies_cm-1": [120, 262, 310], "highest_polar_longitudinal_frequency_cm-1": 414}, "structure": {"cell": {"a": 3.345, "b": 13.377, "c": 5.734}, "sites": [["Mg", "2a", 0, 0, 0], ["Ta", "4d", 0, 0.2522, 0.0098], ["S", "4d", 0, 0.1326, 0.677], ["S", "4d", 0, 0.3687, 0.674]], "relaxed_in": "r²SCAN", "starting_structure": "a calculated one, made by putting other elements into a structure from the Materials Project or the Crystallography Open Database and relaxing it with the learned potential PET-OMat"}, "ground_state": {"method": "r²SCAN", "program": "dft", "energy_above_hull_meV_per_atom": 50, "magnetic_order": "none"}, "notes_on_the_results": {"notes": ["The k-mesh may be coarse for the vibrations. It wasn't refined further, since a small error in their forces would change the static permittivity by under 4%.", "The least direct gap is only 0.67 eV in r²SCAN, whose gaps are usually too narrow, so the electronic permittivity and the figures that grow with it may be too large. In our tests r²SCAN's ε∞ was 7% above measurement in GaAs, but 29% in Cu₂O, whose band edge has d states.", "Of the 2.88 that the ions add to the mean permittivity, 1.18 comes from the vibration at 243 cm⁻¹ (kinetic energy 82% Mg and 11% S), 0.70 from that at 155 cm⁻¹ (90% Mg) and 0.40 from that at 188 cm⁻¹ (86% Mg and 11% Ta). The polar vibrations' mean frequency, weighted by what each adds and taken over inverse squares, is 208 cm⁻¹.", "The lowest optical vibration's kinetic energy is 80% Ta and 20% S, and the highest one's 98% S.", "With so narrow a gap the electronic permittivity can be far off.", "The remaining notes are on the crystal's structure and ground state.", "In r²SCAN, a gap as narrow as this crystal's is often half the real one, or less."]}, "run_times": {"this_property": ["r²SCAN DFPT Γ-point phonons, permittivity and Born charges with their ground state (7 atoms, 432 k-points, further k-points of its own for the field's response): 45 s on 16 vCPUs (AMD EPYC)."]}}